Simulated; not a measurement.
{"formula": "C17H19NO2", "space_group": "P2_1", "property": "orbital make-up of the electronic states", "method": {"name": "r²SCAN+rVV10, with Löwdin's projections of the states", "program": "our DFT code", "known_error": "In our tests on 61 crystals, our DFT code and VASP agreed within 0.05 eV on a centre and 1 point on a share nine times in ten, but another choice of orbitals often changes a share by 10 to 60% of itself, and typically moves a centre by 0.1 eV, or by 0.3 for an early metal's d and 0.7 for a metal's p."}, "notes": ["Our DFT code projects the states on free atoms' orbitals, made orthogonal by Löwdin's method, and our own script averages over energy, so counts and shares are approximate.", "A shell's centre is the mean energy of the middle 80% of its filled states, over all its element's atoms, and its marks are the means around their 10% and 90% points. Its count includes its share of the bonds, so a formally empty shell has one too.", "Energies are from the valence-band top, and states are counted down to −12 eV. A shell may have gaps between its marks, so its centre is a mean and needn't be a level. Weight in a distant band can pull a mark far out, and the centre too.", "The shares of the highest filled and the lowest empty state are means over any states that are degenerate with them. Those within 0.3 eV can differ, since a flatter band nearby can outweigh that state.", "The rest of the states lies in shells that aren't named, such as most elements' outer s, or in no orbital, as between the atoms.", "The remaining notes are on the crystal's structure and ground state.", "In a crystal of molecules, the gap in r²SCAN+rVV10 was typically 35 to 45% narrower than by G₀W₀ in our tests."], "caution": "Some of these results are doubtful; see the notes after them.", "values": {"filled_shells": {"C 2p": {"electrons_per_atom": 2.8, "centre_eV": -4.94, "lower_mark_eV": -9.1, "upper_mark_eV": -1.7}, "H 1s": {"electrons_per_atom": 0.7, "centre_eV": -5.66, "lower_mark_eV": -9.7, "upper_mark_eV": -2.7}, "O 2p": {"electrons_per_atom": 4.4, "centre_eV": -4.41, "lower_mark_eV": -8.2, "upper_mark_eV": -1.8}, "N 2p": {"electrons_per_atom": 3.6, "centre_eV": -6.06, "lower_mark_eV": -10.4, "upper_mark_eV": -1.0}}, "shares_within_0.3_eV_of_the_valence_band_top_percent": {"C 2p": 89, "N 2p": 8, "H 1s": 2, "O 2p": 1, "the rest": 1}, "shares_within_0.3_eV_of_the_conduction_band_bottom_percent": {"C 2p": 76, "O 2p": 17, "N 2p": 2, "H 1s": 1, "the rest": 4}, "shares_of_the_highest_filled_state_percent": {"C 2p": 85, "N 2p": 13, "H 1s": 1, "the rest": 1}, "shares_of_the_lowest_empty_state_percent": {"C 2p": 79, "O 2p": 14, "H 1s": 2, "N 2p": 1, "the rest": 4}}, "structure": {"cell": {"a": 5.878, "b": 18.05, "c": 6.15, "beta": 95.27}, "sites": [["C", "2a", -0.0055, 0, 0.475], ["C", "2a", 0.0076, 0.0812, 0.1754], ["C", "2a", 0.0142, 0.6619, 0.1507], ["C", "2a", 0.091, 0.7422, 0.503], ["C", "2a", 0.1175, 0.609, 0.0261], ["C", "2a", 0.1338, 0.6882, 0.3417], ["C", "2a", 0.1613, 0.8522, 0.8813], ["C", "2a", 0.2773, 0.7428, 0.6563], ["C", "2a", 0.3199, 0.7838, 0.8661], ["C", "2a", 0.3401, 0.5827, 0.0898], ["C", "2a", 0.3287, 0.9154, 0.9456], ["C", "2a", 0.3541, 0.6581, 0.4063], ["C", "2a", 0.4035, 0.3355, 0.8428], ["C", "2a", 0.4378, 0.3178, 0.0885], ["C", "2a", 0.4289, 0.901, 0.1819], ["C", "2a", 0.4591, 0.6061, 0.2814], ["C", "2a", 0.4696, 0.3956, 0.1865], ["H", "2a", -0.0091, 0.0426, 0.6003], ["H", "2a", 0.0613, 0.2753, 0.4928], ["H", "2a", 0.0375, 0.8442, 1.0008], ["H", "2a", 0.1113, 0.4533, 0.486], ["H", "2a", 0.0671, 0.8633, 0.7234], ["H", "2a", 0.1558, 0.1818, 0.9032], ["H", "2a", 0.1699, 0.9825, 0.4611], ["H", "2a", 0.2273, 0.3527, 0.7967], ["H", "2a", 0.2547, 0.9705, 0.9189], ["H", "2a", 0.2942, 0.7445, 0.9968], ["H", "2a", 0.3017, 0.2843, 0.1475], ["H", "2a", 0.2945, 0.886, 0.2853], ["H", "2a", 0.3205, 0.4311, 0.149], ["H", "2a", 0.4181, 0.5441, -0.015], ["H", "2a", 0.3714, 0.0857, 0.6667], ["H", "2a", 0.4206, 0.1752, 0.3141], ["H", "2a", 0.4397, 0.2877, 0.742], ["H", "2a", 0.4823, 0.4497, 0.7472], ["H", "2a", 0.4842, 0.8953, 0.6371], ["O", "2a", 0.1073, 0.5276, 0.7298], ["O", "2a", 0.1958, 0.1021, 0.2516], ["N", "2a", 0.4344, 0.6916, 0.5962]], "relaxed_in": "r²SCAN+rVV10", "starting_structure": "a measured one from the Crystallography Open Database"}, "ground_state": {"method": "r²SCAN+rVV10", "program": "our DFT code", "energy_above_hull_meV_per_atom": 139, "magnetic_order": "none"}, "notes_on_the_results": {"notes": ["What a shell has below the lowest energy that is counted, as in the 2s bands of N, O and F, is left out, so its count can be short. That limit may run through a band here, so the marks and centres of N 2p may depend on it."]}, "run_times": {"this_property": ["Our DFT code, r²SCAN+rVV10 single point with density of states (78 atoms, 60 k-points, 270-point k-mesh for the density of states): 5.6 min on 16 vCPUs (Intel Xeon)."]}}